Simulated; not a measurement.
{"formula": "Ti6ZnIn5", "space_group": "Cmmm", "property": "magnetic ground state among collinear orders", "method": {"name": "r²SCAN", "program": "dft", "known_error": "On metals with no moment on V to Ni or in an f shell in our tests, it told rightly whether a magnet has a net moment or is an antiferromagnet in 4 of 7, gave moments to 7 of 18 that have no magnetic order, and made weak magnets' moments several times too large. Its competing phases and elements may have used any of our builds. Put on one zero, their energies agreed within 0.13 meV per atom in nine of ten, but about one magnetic run in fifty ended in another state."}, "notes": ["The moments are spins alone, and a site's is that within a sphere whose radius is about 0.4 of its atom's shortest bond.", "A label such as Ti1 counts that element's sites, in the structure's order.", "The polarisation is averaged over about 0.1 eV.", "r²SCAN can give a metal moments that are too large, or that the real one lacks, and can choose the wrong order."], "caution": "Some of these results are doubtful; see the notes after them.", "structure": {"cell": {"a": 4.167, "b": 12.512, "c": 8.569}, "sites": [["Ti", "4k", 0, 0, 0.2435], ["Ti", "8n", 0, 0.3357, 0.244], ["Zn", "2b", 0.5, 0, 0], ["In", "2c", 0.5, 0, 0.5], ["In", "4i", 0, 0.1612, 0], ["In", "4j", 0, 0.167, 0.5]], "relaxed_in": "r²SCAN", "starting_structure": "a calculated one from the Alexandria database"}, "values": {"magnetic_order": "ferrimagnetic", "kind_of_order_is_decided_in_this_method": false, "net_moment_μB_per_formula_unit": 1.42, "magnetisation_T": 0.074, "site_moments_μB": {"Ti1": [1.01, -0.88], "Ti2": {"from": -0.93, "to": 1.05}}, "spin_polarisation_at_fermi_level_percent": 3, "list_of_orders": [{"order": "the ground state's order (spins opposed in none of the Ti1–Ti2 pairs at 2.93 Å, none of the Ti2–Ti2 pairs at 2.99 Å, all of the Ti1–Ti1 pairs at 4.22 Å, all of the Ti2–Ti2 pairs at 4.22 Å and all at 4.39 Å)", "energy_meV_per_magnetic_atom": -34}, {"order": "spins opposed in half of the Ti1–Ti2 pairs at 2.93 Å, half of the Ti2–Ti2 pairs at 2.99 Å, all of the Ti1–Ti1 pairs at 4.22 Å, all of the Ti2–Ti2 pairs at 4.22 Å and all at 4.39 Å", "energy_meV_per_magnetic_atom": -31}, {"order": "spins opposed in none of the Ti1–Ti2 pairs at 2.93 Å, none of the Ti2–Ti2 pairs at 2.99 Å, all at 4.22 Å and all at 4.39 Å", "energy_meV_per_magnetic_atom": -31}, {"order": "spins opposed in all of the Ti1–Ti2 pairs at 2.93 Å, none of the Ti2–Ti2 pairs at 2.99 Å, all of the Ti1–Ti1 pairs at 4.22 Å, all of the Ti2–Ti2 pairs at 4.22 Å and all at 4.39 Å", "energy_meV_per_magnetic_atom": -13.0}, {"order": "parallel spins", "energy_meV_per_magnetic_atom": 0}]}, "ground_state": {"method": "r²SCAN", "program": "dft", "energy_above_hull_meV_per_atom": 6}, "notes_on_the_results": {"notes": ["By their coarse meshes of k-points, the list's energies can be several meV off.", "The magnetic order is undecided, since the lowest states are too close to rank with confidence. One of them has opposed spins and no net moment, and the values are for another. Spins are parallel out to 4.11 Å, and opposed in 1/3 of the Ti1–Ti1 pairs at 4.17 Å and in 1/4 of the Ti2–Ti2 pairs at 4.17 Å.", "This is the lowest state found from 35 collinear starts. The list's distances and energies, per magnetic atom, are from rougher runs with fewer k-points, on the structure relaxed from parallel spins. With the two compared states relaxed and with the full k-points, this state lies 35 meV per magnetic atom below parallel spins. The list leaves out further states, from −29 up. The atoms that count as magnetic here are 5/6 of the Ti.", "In its magnetic order, a distortion shifts atoms by up to 0.01 Å, which is averaged out in the structure that is given."]}}